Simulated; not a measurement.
{"formula": "C16H32N6NiO14", "space_group": "P-1", "property": "Bader charges", "method": {"name": "r²SCAN+rVV10, with Bader's analysis of the density", "program": "our DFT code", "known_error": "In our tests on over 100 crystals, our DFT code's and VASP's mean charges of an element differed by 0.01 e in the median, and by about 0.3 e at most, in perchlorates, where our DFT code's match a calculation with all the electrons."}, "notes": ["Sites are numbered by element in the order of the structure's list, and are given only where an element's atoms differ by 0.05 e or more.", "A Bader charge is not an oxidation state: in a salt it's usually smaller, and in an alloy it also counts how the atoms share the space.", "Our own script averages the atoms' charges, and gives any maximum of the density on a bond between two like atoms of a non-metal or metalloid to those atoms.", "The remaining notes are on the crystal's structure and ground state.", "Without a U, the gap in r²SCAN+rVV10 of a compound with moments on an open d shell can be several times too narrow.", "r²SCAN+rVV10 can choose the wrong magnetic order, or give one to a crystal that really has none."], "caution": "The crystal's structure or ground state is in some doubt; see the notes after the results.", "structure": {"cell": {"a": 7.442, "b": 8.696, "c": 9.721, "alpha": 108.58, "beta": 96.26, "gamma": 96.19}, "sites": [["N", "2i", 0.0184, 0.1295, 0.3197], ["N", "2i", 0.0626, 0.1686, 0.2074], ["N", "2i", 0.0848, 0.2559, 0.4419], ["H", "2i", 0.0363, 0.3688, 0.6539], ["H", "2i", 0.0563, 0.8421, 0.4267], ["H", "2i", 0.1422, 0.7344, 0.0121], ["H", "2i", 0.2032, 0.8793, 0.1629], ["H", "2i", 0.2189, 0.3805, 0.062], ["H", "2i", 0.2573, 0.1366, 0.8892], ["H", "2i", 0.242, 0.4762, 0.8629], ["H", "2i", 0.2816, 0.5799, 0.6144], ["H", "2i", 0.3137, 0.9693, 0.8996], ["H", "2i", 0.3198, 0.6477, 0.8515], ["H", "2i", 0.3355, 0.0313, 0.402], ["H", "2i", 0.3894, 0.6545, 0.2121], ["H", "2i", 0.4187, 0.7519, 0.4815], ["H", "2i", 0.4955, 0.9468, 0.3373], ["H", "2i", 0.445, 0.149, 0.0908], ["H", "2i", 0.5043, 0.8702, 0.7597], ["Ni", "1a", 0, 0, 0], ["C", "2i", 0.0625, 0.2496, 0.5858], ["C", "2i", 0.1602, 0.3237, 0.2558], ["C", "2i", 0.1766, 0.3812, 0.4094], ["C", "2i", 0.2269, 0.1996, 0.661], ["C", "2i", 0.2351, 0.4219, 0.1806], ["C", "2i", 0.2692, 0.536, 0.4958], ["C", "2i", 0.3281, 0.5747, 0.2655], ["C", "2i", 0.3451, 0.6305, 0.4204], ["O", "2i", 0.1019, 0.83, 0.0815], ["O", "2i", 0.2585, 0.0663, 0.9523], ["O", "2i", 0.2649, 0.2655, 0.7978], ["O", "2i", 0.2209, 0.5898, 0.8819], ["O", "2i", 0.3086, 0.0935, 0.5827], ["O", "2i", 0.385, 0.9907, 0.3093], ["O", "2i", 0.4501, 0.8266, 0.8304]], "relaxed_in": "r²SCAN+rVV10", "starting_structure": "a measured one from the Crystallography Open Database"}, "values": {"mean_charges_e": {"N": -0.53, "H": 0.43, "Ni": 1.35, "C": 0.36, "O": -1.27}, "charges_of_unlike_sites_e": {"N1": -0.05, "N2": -0.69, "N3": -0.86, "H1": 0.1, "H2": 0.12, "H3": 0.65, "H4": 0.64, "H5": 0.1, "H6": 0.65, "H7": 0.63, "H8": 0.1, "H9": 0.64, "H10": 0.62, "H11": 0.64, "H12": 0.08, "H13": 0.07, "H14": 0.63, "H15": 0.63, "H16": 0.63, "C1": 0.33, "C2": 0.44, "C3": 0.38, "C4": 1.77, "C5": 0.01, "C6": 0.0, "C7": -0.02, "C8": -0.03}, "mean_basin_volumes_Å3": {"N": 11.2, "H": 3.3, "Ni": 8.9, "C": 9.5, "O": 17.4}}, "ground_state": {"method": "r²SCAN+rVV10", "program": "our DFT code", "energy_above_hull_meV_per_atom": 151, "magnetic_order": "ferromagnetic", "kind_of_order_is_decided_in_this_method": false}, "notes_on_the_results": {"notes": ["The remaining notes are on the crystal's structure and ground state.", "Its volume ends 7% smaller than in the measured structure from which it began. The calculation leaves out thermal and zero-point expansion.", "The magnetic order is undecided, since the lowest states are too close to rank with confidence. The spins lie 7.4 Å or more apart and hardly couple, so they would be paramagnetic at all but the lowest temperatures."]}, "run_times": {"this_property": ["Our DFT code, r²SCAN+rVV10 single point with Bader charges (69 atoms, 96 k-points, spin-polarised): 2.3 min on 16 vCPUs (AMD EPYC)."]}}